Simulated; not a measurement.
{"formula": "RhSn", "space_group": "P2_13", "property": "vacancy", "of": {"defect": "Sn vacancy", "charge": 0}, "method": {"name": "r²SCAN supercell, relaxed in a fixed cell", "program": "dft", "known_error": "In 25 pure metals the vacancy's energy was 0.3 eV from the measured one on average and up to 1.1 eV off; no alloy or metallic compound was checked, and of magnetic compounds only two oxides, whose O vacancies were 0.3 and 0.9 eV too high."}, "notes": ["It is in a supercell of 64 atoms that repeats every 10.3 Å.", "In the compound the chemical potential of Sn is at most its element's, and wherever it is lower, the vacancy costs less by as much.", "The values leave out spin–orbit coupling.", "The remaining notes are on the crystal's structure and ground state.", "A real form can lie above another if it is made at high pressure or temperature. DFT can also misrank two forms, as r²SCAN puts rutile above anatase, and hcp Co above bcc."], "caution": "The crystal's structure or ground state is in some doubt; see the notes after the results.", "structure": {"cell": {"a": 5.154}, "sites": [["Rh", "4a", 0.1054, 0.1054, 0.1054], ["Sn", "4a", 0.4101, 0.4101, 0.4101]], "relaxed_in": "r²SCAN", "starting_structure": "a measured one from the Crystallography Open Database"}, "values": {"formation_energy_with_its_atom_put_in_its_element_eV": 2.39, "the_same_with_no_atom_moved_eV": 2.98, "element_as": "grey Sn (space group Fd-3m)", "change_of_net_moment_muB": 0.0}, "ground_state": {"method": "r²SCAN", "program": "dft", "energy_above_hull_meV_per_atom": 27, "magnetic_order": "none"}, "notes_on_the_results": {"notes": ["Relaxing moves the nearest atoms: 7 Rh by 0.09 Å outwards on average; 6 Sn by 0.17 Å inwards on average.", "A learned potential (PET-OMat) gave DFT its first guess, and found no other low minimum by pushing the atoms around this vacancy.", "The remaining notes are on the crystal's structure and ground state.", "The crystal lies 27 meV per atom above another structure of this formula, one built by analogy with a form of RhGe, in space group Pnma."]}, "run_times": {"this_property": ["The learned potential PET-OMat, relaxations of a supercell with a vacancy (63 atoms, 1 defect position): 23 s on 16 vCPUs (AMD EPYC).", "r²SCAN relaxation in a fixed cell, 2 runs (3×3×3 k-mesh, 4 steps): 60 s (63 atoms) and 64 s (64 atoms) on 16 vCPUs (AMD EPYC).", "r²SCAN single point, 4 runs (63 atoms): from 46 s (3×3×3 k-mesh) to 2.1 min (128 k-points) on 16 vCPUs (AMD EPYC), summing to 5.8 min.", "r²SCAN single point, 2 runs (8 atoms): 9 s (6×6×6 k-mesh) and 23 s (1,024 k-points) on 4 vCPUs (AMD EPYC).", "Together these used 2.2 vCPU-hours.", "Its runs, timed or not, include those on the perfect crystal, but not any shared ones behind its element's energy."]}}